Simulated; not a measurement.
{"formula": "Sn2Se3S", "space_group": "Pm", "property": "Mössbauer parameters", "of": {"nucleus": "119Sn"}, "method": {"name": "r²SCAN+rVV10", "program": "dft", "known_error": "In our tests its isomer shifts missed 27 measured ones by 0.12 mm/s on average, and its splittings were typically a quarter off, and too large for tin(II)."}, "notes": ["The parameters are for atoms at rest. Velocities are for the γ ray of 23.87 keV. The splitting has the sign of eQVzz, for the excited level's tabulated quadrupole moment Q of −132 mb (Stone, IAEA, INDC(NDS)-0833, 2021). A site's number counts its element's sites in the structure's order.", "The isomer shift is against CaSnO₃ or SnO₂, from the density at the nucleus by a straight line that is fitted to the measured shifts of 27 sites. How well it ranks similar crystals hasn't been tested.", "Spin–orbit coupling is left out, which can move the gradients at and beside Sn. In our tests it moved some heavy elements' by next to nothing, and Bi's in Bi₂Se₃ by over half."], "caution": "The crystal's structure or ground state is in some doubt; see the notes after the results.", "values": {"sites": {"Sn1": {"isomer_shift_mm_per_s": 1.29, "quadrupole_splitting_mm_per_s": 0.12, "Vzz_1e21_V_per_m2": -1.3, "asymmetry": 0.79, "Vzz_axis": "towards a neighbouring Se"}, "Sn2": {"isomer_shift_mm_per_s": 1.3, "quadrupole_splitting_mm_per_s": -0.08, "Vzz_1e21_V_per_m2": 0.91, "asymmetry": 0.21, "Vzz_axis": "along its bonds to S and Se"}}, "mean_isomer_shift_mm_per_s": 1.3}, "structure": {"cell": {"a": 6.179, "b": 3.786, "c": 6.551, "beta": 89.97}, "sites": [["Sn", "1a", 0, 0, 0], ["Sn", "1b", 0.0035, 0.5, 0.4957], ["Se", "1a", 0.2595, 0, 0.3298], ["Se", "1a", 0.7449, 0, 0.6635], ["Se", "1b", 0.2568, 0.5, 0.8321], ["S", "1b", 0.7692, 0.5, 0.1662]], "relaxed_in": "r²SCAN+rVV10", "starting_structure": "a calculated one from the Open Quantum Materials Database"}, "ground_state": {"method": "r²SCAN+rVV10", "program": "dft", "energy_above_hull_meV_per_atom": 6, "magnetic_order": "none"}, "notes_on_the_results": {"notes": ["By Löwdin's projections, Sn1's valence shell holds 1.24 s and 2.05 p electrons, of which the p orbital along the axis of Vzz holds 0.70 electrons, and the two across it 0.68 each on average; Sn2's valence shell holds 1.24 s and 2.08 p electrons, of which the p orbital along the axis of Vzz holds 0.68 electrons, and the two across it 0.70 each on average. These counts move charge from anions to cations, so they compare only between sites with like neighbours, and to about 0.03 electron. In our tests an imbalance of under 0.2 electron followed the gradient poorly. In a few test crystals an s electron was worth about +3.6 mm/s of shift, and a p electron −0.4.", "The remaining notes are on the crystal's structure and ground state.", "At its size, the gap in r²SCAN+rVV10 is typically 20 to 40% too narrow, by our tests, and can be under half the real one."]}, "run_times": {"this_property": ["r²SCAN+rVV10 single point with electric field gradients (6 atoms, 240 k-points): 21 s on 4 vCPUs (AMD EPYC).", "r²SCAN+rVV10 single point (6 atoms, 240 k-points): 28 s on 4 vCPUs (AMD EPYC).", "Together these used 3.3 vCPU-minutes."]}}